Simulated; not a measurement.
{"material": "amorphous SiO₂/largely crystalline HfO₂ with an oxide layer of 75% Ca and 25% Sc", "family": "dipole layers between amorphous silica and largely crystalline hafnia", "design": {"dopant": "Ca", "codopant": "Sc", "share": 25}, "added_cations_1e14_per_cm2": {"Ca": 5.44, "Sc": 1.81}, "method": "Learned potentials made this structure. NEP89 quenched the two films, and PET-MAD relaxed them, and then, with every mass set to 25 u, melted the middle of the stack at 5000 K, held it at 3200 K for 4.5 ps, cooled it to 1400 K in 9 ps and then to 100 K, and relaxed it. r²SCAN at 500 eV (PAW, Γ point, dipole correction) then relaxed it for up to 12 steps, towards 0.12 eV/Å. Atoms tagged 0 stayed where the potentials put them, and those tagged 2 moved as one body. The undoped stacks' and crystalline oxides' values were calculated beforehand in the DFT code, with the same PAW files. A threshold shift is the vacuum step of a blank, which is the same stack with a layer of HfO₂, less this stack's.", "check_against_measurements": "This method missed its check: for six elements, differences between mean shifts were 0.32 V off, where 0.25 was allowed and predicting no change gives 0.44. That supports a large change's direction, and not its size. The other quantities are unchecked. No measured shift was compared for Ca. Measured with Sc alone, in other stacks: −0.05 V for a whole film of its oxide, with fixed charge taken out (Adachi et al., ECS Transactions 11(4), 157, 2007).", "limits": "There is no silicon channel, gate metal or fixed charge, and the layer was put at the interface by hand. The potentials have no explicit long-range electrostatics. PET-MAD's energies favour large dipoles more than r²SCAN's do, so it probably exaggerates differences between layers. The slab's free faces can set its gap. The melt's height is fixed by an assumed volume for each oxide, which the added thickness mostly repeats.", "note": "This is one small glass. Its step scatters from glass to glass by 0.6 to 1.2 V, depending on the layer, so only the mean of many is a prediction. A state's shares are as the DFT code divides it among the atoms, and another division would give other shares.", "zero_of_the_shifts": "The blank only adds HfO₂ to HfO₂, which should shift nothing, yet its vacuum step lies 0.26 ± 0.05 V from that of the stack with no layer, for an unknown cause. So the zero of these shifts is unsure by about that much, and those from the blank were mostly more negative than the measured ones.", "threshold_shift_of_all_cells_V": {"mean": -0.64, "standard_error": 0.078, "cells": 128, "mean_from_the_stack_with_no_layer": -0.376}, "r2SCAN": {"vacuum_step_hafnia_less_silica_eV": 2.784, "slab_gap_eV": 1.412, "highest_filled_state_shares": {"O": 0.95, "Si": 0.0, "Hf": 0.05, "Sc": 0.0, "Ca": 0.0}, "lowest_empty_state_shares": {"O": 0.65, "Si": 0.2, "Hf": 0.0, "Sc": 0.0, "Ca": 0.15}, "threshold_shift_V": -4.368, "largest_force_left_eV_per_angstrom": 0.1, "dopants": {"Ca": {"effective_coordination_number": 4.14, "oxygen_bond_angstrom": 2.3, "share_of_its_oxygens_on_Si": 0.52, "share_of_its_oxygens_on_Hf": 0.52}, "Sc": {"effective_coordination_number": 4.1, "oxygen_bond_angstrom": 2.012, "share_of_its_oxygens_on_Si": 0.89, "share_of_its_oxygens_on_Hf": 0.0}}, "Si_O_Si_bridges": 42, "oxygens_on_one_Si": 12, "O_O_bonds": 0}, "structure_from_the_learned_potentials": {"cell_angstrom": [10.5, 10.5, 29.0], "elements": "O O Si O O O O Si O O O Si O O O Si O Si Si O O O O O O O Si O Si Si O O O Si O O Si O Si O Si O O O O Si O O Si O Si O O O O Si O O Si O O Si Si O O Si Si O Si Si O O O Hf O Hf O Hf Hf Hf Hf Hf O O O O O Hf O O O O O O O Hf O Hf O Hf O Hf O O Hf O Hf O Hf O O O Hf O O O O Hf O O O O O Hf O Hf Hf O O O Hf O Hf O O O O Hf O Hf O O O O O Sc Ca Ca O Ca Ca O O O O Sc O O Ca O Ca", "tags": "01110110011110011111010011011001010100000110011000001100011110110000110111122212122222121112121122212221112212111122212212121121121111112222212111111111111111111", "positions_angstrom": [[8.967, 6.445, 8.423], [2.005, 9.887, 12.422], [2.299, 2.509, 11.819], [4.923, 6.832, 9.948], [9.405, 0.626, 8.309], [8.727, 6.548, 12.716], [9.265, 5.002, 10.552], [9.169, 3.607, 6.554], [5.308, 5.463, 5.595], [3.786, 5.623, 12.034], [7.558, 8.937, 12.627], [7.549, 7.418, 12.067], [2.716, 9.409, 9.844], [7.286, 8.563, 8.187], [1.901, 3.538, 7.836], [0.572, 0.256, 12.427], [7.989, 10.359, 10.41], [2.074, 4.262, 9.253], [9.432, 10.353, 9.743], [3.989, 8.251, 11.962], [4.008, 9.13, 7.676], [3.628, 4.706, 9.342], [6.119, 5.39, 8.028], [0.86, 5.498, 9.096], [5.624, 10.415, 11.441], [7.655, 1.044, 12.82], [3.455, 10.267, 8.671], [8.19, 3.931, 12.732], [2.581, 8.81, 11.402], [6.698, 5.622, 6.476], [3.082, 10.198, 5.514], [0.053, 0.144, 10.839], [2.336, 0.606, 7.847], [7.21, 10.386, 11.873], [7.866, 4.524, 6.129], [3.054, 3.372, 12.92], [9.377, 0.523, 6.682], [7.292, 7.122, 6.12], [1.704, 3.716, 6.233], [3.676, 7.601, 5.38], [1.979, 0.696, 6.252], [3.043, 5.532, 14.413], [6.106, 6.771, 12.35], [3.804, 6.419, 7.56], [4.608, 0.813, 9.194], [5.56, 2.486, 16.046], [5.703, 2.524, 11.264], [8.884, 2.026, 6.23], [8.414, 7.812, 9.097], [9.402, 3.874, 8.139], [4.685, 5.792, 8.751], [0.396, 0.261, 6.105], [1.735, 3.4, 10.539], [0.253, 4.918, 12.724], [2.661, 4.949, 5.67], [9.754, 5.168, 9.044], [0.123, 4.007, 5.872], [1.044, 1.802, 12.523], [3.927, 4.627, 13.425], [1.648, 7.524, 11.095], [7.734, 7.471, 10.472], [7.172, 8.71, 6.553], [9.242, 4.985, 12.228], [5.64, 1.491, 14.79], [8.358, 9.813, 6.184], [4.127, 9.036, 6.059], [3.829, 6.07, 5.977], [2.122, 2.226, 5.677], [4.715, 6.856, 11.57], [4.885, 1.245, 10.802], [5.762, 9.239, 5.887], [9.75, 8.763, 9.237], [1.104, 7.52, 14.034], [7.473, 3.247, 18.199], [3.316, 1.393, 11.245], [3.843, 9.421, 22.085], [0.341, 5.54, 23.565], [2.09, 1.584, 23.188], [0.283, 8.456, 18.262], [7.338, 4.177, 22.095], [5.581, 5.892, 19.501], [2.091, 6.836, 23.193], [9.081, 5.587, 21.613], [7.343, 7.985, 23.62], [9.079, 0.336, 21.602], [0.341, 7.982, 23.616], [3.865, 9.691, 19.893], [0.34, 4.174, 22.09], [7.295, 9.698, 19.916], [2.072, 9.774, 17.974], [7.261, 1.724, 19.566], [5.594, 8.306, 21.804], [5.59, 4.415, 18.146], [2.09, 5.586, 21.61], [0.336, 6.947, 19.756], [7.408, 8.373, 18.017], [7.338, 2.732, 23.618], [7.34, 9.423, 22.085], [9.087, 3.06, 21.801], [9.075, 5.869, 19.48], [9.09, 8.306, 21.801], [0.34, 9.422, 22.087], [7.335, 0.29, 23.559], [0.362, 4.42, 19.975], [3.815, 8.434, 18.093], [0.335, 9.728, 19.957], [9.086, 1.586, 23.187], [5.589, 3.06, 21.804], [2.098, 0.588, 19.466], [5.592, 5.589, 21.612], [6.913, 3.43, 16.138], [2.09, 7.234, 17.973], [0.317, 3.153, 18.402], [5.551, 1.815, 17.578], [3.842, 0.287, 23.558], [2.092, 3.057, 21.798], [0.341, 2.73, 23.611], [9.046, 0.575, 19.474], [5.588, 0.337, 21.6], [3.841, 7.981, 23.616], [9.155, 4.483, 17.973], [2.091, 8.307, 21.801], [7.42, 4.429, 19.938], [5.592, 6.836, 23.198], [7.369, 8.429, 15.988], [3.707, 3.232, 18.206], [5.588, 1.583, 23.188], [9.056, 9.717, 18.026], [3.725, 4.424, 19.925], [0.332, 0.289, 23.558], [5.595, 0.498, 19.42], [3.898, 1.712, 19.578], [2.096, 5.87, 19.512], [2.002, 2.044, 17.914], [9.11, 7.186, 17.923], [0.33, 1.717, 19.806], [7.337, 5.54, 23.575], [9.089, 6.837, 23.197], [3.837, 2.729, 23.618], [3.841, 4.173, 22.092], [2.088, 0.334, 21.605], [2.0, 4.572, 17.882], [3.84, 5.539, 23.567], [3.859, 6.974, 19.689], [3.714, 8.6, 16.038], [6.66, 2.755, 13.092], [5.632, 9.737, 15.561], [9.303, 8.429, 14.722], [9.162, 2.002, 17.92], [1.347, 7.74, 8.965], [1.68, 6.418, 15.988], [0.363, 8.392, 16.283], [4.215, 3.419, 16.171], [10.305, 10.207, 13.672], [5.53, 7.067, 17.741], [1.67, 6.248, 12.85], [5.43, 4.349, 13.823], [5.605, 9.667, 17.884], [1.834, 9.498, 15.152], [7.303, 6.967, 19.629], [5.603, 5.426, 16.045]]}, "structure_after_r2SCAN": {"cell_angstrom": [10.5, 10.5, 29.0], "elements": "O O Si O O O O Si O O O Si O O O Si O Si Si O O O O O O O Si O Si Si O O O Si O O Si O Si O Si O O O O Si O O Si O Si O O O O Si O O Si O O Si Si O O Si Si O Si Si O O O Hf O Hf O Hf Hf Hf Hf Hf O O O O O Hf O O O O O O O Hf O Hf O Hf O Hf O O Hf O Hf O Hf O O O Hf O O O O Hf O O O O O Hf O Hf Hf O O O Hf O Hf O O O O Hf O Hf O O O O O Sc Ca Ca O Ca Ca O O O O Sc O O Ca O Ca", "tags": "01110110011110011111010011011001010100000110011000001100011110110000110111122212122222121112121122212221112212111122212212121121121111112222212111111111111111111", "positions_angstrom": [[8.967, 6.445, 8.423], [1.936, 9.94, 12.378], [2.267, 2.536, 11.817], [4.89, 6.862, 9.921], [9.405, 0.626, 8.309], [8.68, 6.577, 12.69], [9.249, 5.016, 10.539], [9.169, 3.607, 6.554], [5.308, 5.463, 5.595], [3.717, 5.656, 11.964], [7.529, 8.978, 12.574], [7.508, 7.451, 12.047], [2.684, 9.425, 9.822], [7.286, 8.563, 8.187], [1.901, 3.538, 7.836], [0.509, 0.304, 12.411], [7.929, 10.371, 10.368], [2.075, 4.27, 9.255], [9.389, 10.367, 9.746], [3.925, 8.286, 11.929], [4.008, 9.13, 7.676], [3.64, 4.686, 9.311], [6.119, 5.39, 8.028], [0.86, 5.498, 9.096], [5.582, 10.458, 11.455], [7.637, 1.112, 12.752], [3.455, 10.267, 8.671], [8.135, 3.988, 12.701], [2.512, 8.844, 11.394], [6.698, 5.622, 6.476], [3.082, 10.198, 5.514], [0.011, 0.202, 10.81], [2.336, 0.606, 7.847], [7.174, 10.434, 11.851], [7.866, 4.524, 6.129], [3.001, 3.412, 12.911], [9.377, 0.523, 6.682], [7.292, 7.122, 6.12], [1.704, 3.716, 6.233], [3.676, 7.601, 5.38], [1.979, 0.696, 6.252], [2.978, 5.634, 14.343], [6.051, 6.836, 12.314], [3.804, 6.419, 7.56], [4.608, 0.813, 9.194], [5.427, 2.643, 15.87], [5.673, 2.574, 11.206], [8.884, 2.026, 6.23], [8.414, 7.812, 9.097], [9.402, 3.874, 8.139], [4.685, 5.792, 8.751], [0.396, 0.261, 6.105], [1.711, 3.41, 10.524], [0.214, 4.931, 12.71], [2.661, 4.949, 5.67], [9.754, 5.168, 9.044], [0.123, 4.007, 5.872], [1.002, 1.841, 12.5], [3.856, 4.687, 13.396], [1.591, 7.564, 11.041], [7.708, 7.467, 10.451], [7.172, 8.71, 6.553], [9.21, 5.02, 12.223], [5.537, 1.646, 14.604], [8.358, 9.813, 6.184], [4.127, 9.036, 6.059], [3.829, 6.07, 5.977], [2.122, 2.226, 5.677], [4.654, 6.891, 11.547], [4.858, 1.286, 10.797], [5.762, 9.239, 5.887], [9.731, 8.778, 9.237], [1.037, 7.622, 13.904], [7.311, 3.369, 18.03], [3.286, 1.427, 11.229], [3.667, 9.55, 21.904], [0.166, 5.669, 23.384], [1.914, 1.714, 23.007], [0.103, 8.559, 18.128], [7.163, 4.306, 21.914], [5.404, 6.001, 19.341], [1.916, 6.966, 23.012], [8.905, 5.716, 21.432], [7.167, 8.114, 23.439], [8.903, 0.465, 21.421], [0.165, 8.112, 23.434], [3.669, 9.835, 19.697], [0.165, 4.303, 21.909], [7.139, 9.827, 19.724], [1.889, 9.921, 17.74], [7.087, 1.859, 19.39], [5.418, 8.436, 21.623], [5.418, 4.544, 17.944], [1.914, 5.715, 21.428], [0.162, 7.073, 19.586], [7.23, 8.501, 17.916], [7.162, 2.861, 23.436], [7.164, 9.552, 21.904], [8.912, 3.19, 21.62], [8.898, 5.982, 19.317], [8.914, 8.436, 21.62], [0.164, 9.551, 21.905], [7.159, 0.419, 23.378], [0.193, 4.554, 19.781], [3.666, 8.558, 17.965], [0.177, 9.867, 19.762], [8.911, 1.715, 23.006], [5.413, 3.189, 21.622], [1.924, 0.717, 19.272], [5.416, 5.718, 21.43], [6.777, 3.583, 15.934], [1.942, 7.374, 17.829], [0.141, 3.279, 18.222], [5.427, 1.935, 17.36], [3.666, 0.416, 23.377], [1.916, 3.186, 21.617], [0.165, 2.859, 23.429], [8.883, 0.702, 19.291], [5.412, 0.466, 21.418], [3.665, 8.11, 23.434], [8.98, 4.612, 17.787], [1.915, 8.436, 21.62], [7.24, 4.557, 19.743], [5.416, 6.965, 23.017], [7.163, 8.52, 15.85], [3.525, 3.371, 18.008], [5.413, 1.712, 23.007], [8.896, 9.846, 17.829], [3.551, 4.554, 19.718], [0.157, 0.418, 23.377], [5.431, 0.645, 19.269], [3.74, 1.853, 19.354], [1.929, 5.996, 19.351], [1.83, 2.181, 17.724], [8.92, 7.312, 17.775], [0.163, 1.85, 19.617], [7.162, 5.669, 23.394], [8.914, 6.966, 23.016], [3.662, 2.858, 23.436], [3.665, 4.302, 21.911], [1.912, 0.463, 21.424], [1.824, 4.718, 17.674], [3.665, 5.668, 23.386], [3.696, 7.109, 19.542], [3.609, 8.741, 15.898], [6.609, 2.82, 13.086], [5.485, 9.892, 15.474], [9.12, 8.565, 14.715], [8.985, 2.126, 17.744], [1.314, 7.756, 8.948], [1.494, 6.46, 15.913], [0.21, 8.398, 16.146], [4.06, 3.539, 15.95], [10.193, 10.277, 13.62], [5.36, 7.203, 17.602], [1.61, 6.305, 12.816], [5.381, 4.457, 13.694], [5.446, 9.804, 17.741], [1.696, 9.641, 15.24], [7.121, 7.094, 19.483], [5.504, 5.624, 15.912]]}, "run_times": ["melt and quench of 2 cells with the learned potential PET-MAD, 64 runs (161 atoms): 2,062 to 7,058 s each on 4 vCPUs (AMD EPYC, Intel Xeon).", "r²SCAN relaxation, 128 runs (161 atoms): 92 to 856 s each on 16 vCPUs (AMD EPYC, Intel Xeon).", "HSE06 single point, 4 runs (161 atoms): 427 to 442 s each on 16 vCPUs (AMD EPYC)."]}